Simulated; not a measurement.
{"formula": "LaW2B6", "space_group": "Immm", "property": "plasma frequency and Fermi velocity", "method": {"name": "r²SCAN", "program": "The DFT code and BoltzTraP2 26.3.1", "known_error": "In our tests on 28 metals, its plasma frequencies missed the measured ones by 13% in the median and were mostly too high, most of all in the magnets Fe and FeSn, at 1.7 and 2.6 times the measured."}, "notes": ["BoltzTraP2 interpolated the bands from 356 irreducible k-points. The sums over the Fermi surface are at 300 K, without spin–orbit coupling. The plasma frequency is Drude's, unscreened. All electrons are taken to have one mean free path λ, which isn't calculated. Correlations that make electrons heavier are left out."], "values": {"plasma_frequency_eV": 4.58, "rms_fermi_velocity_1e5_m_per_s": 5.68, "resistivity_times_mean_free_path_1e-16_ohm_m2": 14.1, "lowest_plasma_frequency_eV": 4.4, "highest_plasma_frequency_eV": 4.82, "resistivity_times_mean_free_path_along_best_axis_1e-16_ohm_m2": 12.4, "resistivity_times_mean_free_path_along_worst_axis_1e-16_ohm_m2": 15.7}, "structure": {"cell": {"a": 3.181, "b": 7.061, "c": 8.61}, "sites": [["La", "2a", 0, 0, 0], ["W", "4j", 0.5, 0, 0.347], ["B", "4h", 0, 0.1625, 0.5], ["B", "8l", 0, 0.2375, 0.3055]], "relaxed_in": "r²SCAN", "starting_structure": "a calculated one, made by putting other elements into a structure from the Materials Project or the Crystallography Open Database and relaxing it with the learned potential PET-OMat"}, "ground_state": {"method": "r²SCAN", "program": "dft", "energy_above_hull_meV_per_atom": 42, "magnetic_order": "none"}, "notes_on_the_results": {"notes": ["The plasma frequency is 4.82 eV along c, 4.52 along b and 4.40 along a, with a root mean square of 4.58. On their own k-mesh, these sums have 0.27 states per eV and atom at the Fermi level.", "The resistivity times λ is 12.4 × 10⁻¹⁶ Ω m² along c, 14.7 along b and 15.7 along a, with a harmonic mean of 14.1."]}, "run_times": {"this_property": ["r²SCAN single point with band energies (9 atoms, 432 k-points, bands at 154 k-points): 13 s on 4 vCPUs (AMD EPYC).", "r²SCAN single point with band energies, 2 runs (9 atoms, 432 k-points): 8 s (bands at 356 k-points) and 9 s (bands at 320 k-points) on 16 vCPUs (AMD EPYC).", "BoltzTraP2, band interpolation and Boltzmann transport, 2 runs (9 atoms, 3 bands): 5 s (154 irreducible k-points) and 8 s (356 irreducible k-points) on 4 vCPUs (AMD EPYC).", "Together these used 6.3 vCPU-minutes."]}}